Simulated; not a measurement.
{"material": "amorphous SiO₂/largely crystalline HfO₂ with an oxide layer of 75% Tc and 25% Ge", "family": "dipole layers between amorphous silica and largely crystalline hafnia", "design": {"dopant": "Ge", "codopant": "Tc", "share": 75}, "added_cations_1e14_per_cm2": {"Ge": 1.81, "Tc": 5.44}, "method": "Learned potentials made this structure. NEP89 quenched the two films, and PET-MAD relaxed them, and then, with every mass set to 25 u, melted the middle of the stack at 5000 K, held it at 3200 K for 4.5 ps, cooled it to 1400 K in 9 ps and then to 100 K, and relaxed it. r²SCAN at 500 eV (PAW, Γ point, dipole correction) then relaxed it for up to 12 steps, towards 0.12 eV/Å. Atoms tagged 0 stayed where the potentials put them, and those tagged 2 moved as one body. The undoped stacks' and crystalline oxides' values were calculated beforehand in the DFT code, with the same PAW files. A threshold shift is the vacuum step of a blank, which is the same stack with a layer of HfO₂, less this stack's. In trials with Tc alone, no chain of bonds joined the silica to the hafnia in 8 of 11 cells. The shift of such a cell is that of two separate faces with the oxide between them, and not of a bonded gate stack.", "check_against_measurements": "This method missed its check: for six elements, differences between mean shifts were 0.32 V off, where 0.25 was allowed and predicting no change gives 0.44. That supports a large change's direction, and not its size. The other quantities are unchecked. No measured shift was compared for Ge. No measured shift was compared for Tc.", "limits": "There is no silicon channel, gate metal or fixed charge, and the layer was put at the interface by hand. The potentials have no explicit long-range electrostatics. PET-MAD's energies favour large dipoles more than r²SCAN's do, so it probably exaggerates differences between layers. The slab's free faces can set its gap. The melt's height is fixed by an assumed volume for each oxide, which the added thickness mostly repeats.", "note": "This is one small glass. Its step scatters from glass to glass by 0.6 to 1.2 V, depending on the layer, so only the mean of many is a prediction. A state's shares are as the DFT code divides it among the atoms, and another division would give other shares.", "zero_of_the_shifts": "The blank only adds HfO₂ to HfO₂, which should shift nothing, yet its vacuum step lies 0.26 ± 0.05 V from that of the stack with no layer, for an unknown cause. So the zero of these shifts is unsure by about that much, and those from the blank were mostly more negative than the measured ones.", "r2SCAN": {"vacuum_step_hafnia_less_silica_eV": -0.349, "slab_gap_eV": 0.963, "highest_filled_state_shares": {"O": 0.94, "Si": 0.0, "Hf": 0.06, "Ge": 0.0, "Tc": 0.0}, "lowest_empty_state_shares": {"O": 0.5, "Si": 0.01, "Hf": 0.01, "Ge": 0.0, "Tc": 0.48}, "threshold_shift_V": -1.033, "largest_force_left_eV_per_angstrom": 0.361, "dopants": {"Ge": {"effective_coordination_number": 3.96, "oxygen_bond_angstrom": 1.764, "share_of_its_oxygens_on_Si": 1.0, "share_of_its_oxygens_on_Hf": 0.0}, "Tc": {"effective_coordination_number": 3.95, "oxygen_bond_angstrom": 1.726, "share_of_its_oxygens_on_Si": 0.08, "share_of_its_oxygens_on_Hf": 0.4}}, "Si_O_Si_bridges": 43, "oxygens_on_one_Si": 10, "O_O_bonds": 0}, "structure_from_the_learned_potentials": {"cell_angstrom": [10.5, 10.5, 32.0], "elements": "O O O O O O O O Si O Si O O O Si O Si O O Si O Si O O Si Si Si O O O Si O O O Si O Si O O O Si O O O O O O O O Si Si Si Si O Si O O O O Si O O Si O Si O Si O O O Si Si Hf O O Hf Hf O O O O Hf O O O O O Hf O Hf O O O O Hf O O Hf O Hf O Hf O O O O O O Hf O O O O Hf Hf Hf O Hf O O Hf O O O Hf O Hf O O O Hf Hf O O Hf O Hf O O O Hf O Hf O O O O O Ge O O O O O O O O O Tc O Tc Tc O O O Tc O O Ge Tc Tc O O O O O O", "tags": "001010101101101100101000000111100101010101101000101000101111001110101011212122221212212111121121211212122211222212112122112122122122112111121211111111111111111111111111111111111", "positions_angstrom": [[5.346, 7.885, 5.738], [6.791, 5.822, 6.138], [7.651, 9.457, 10.638], [0.037, 2.566, 6.954], [7.175, 6.451, 12.311], [3.437, 4.273, 8.373], [9.34, 4.953, 12.286], [1.665, 0.792, 5.985], [2.136, 7.649, 13.485], [7.605, 1.552, 10.688], [1.586, 2.216, 6.748], [7.453, 4.792, 10.335], [1.662, 9.991, 10.254], [2.336, 8.826, 7.484], [8.036, 0.277, 9.741], [1.813, 3.296, 10.334], [7.77, 0.373, 6.586], [4.191, 5.452, 6.114], [7.271, 3.502, 12.564], [1.474, 7.513, 7.96], [5.431, 1.776, 12.258], [8.383, 5.905, 6.408], [7.542, 0.557, 8.182], [5.347, 9.317, 7.934], [9.937, 8.491, 6.198], [5.214, 8.133, 9.049], [2.143, 9.734, 6.123], [1.268, 3.477, 12.955], [6.173, 9.001, 12.87], [3.971, 8.661, 9.947], [0.239, 0.064, 10.78], [5.153, 6.782, 8.133], [8.458, 3.424, 8.273], [2.834, 1.622, 12.074], [2.932, 2.97, 9.188], [2.5, 8.196, 12.026], [5.375, 6.476, 6.536], [8.568, 8.761, 13.589], [8.534, 5.994, 8.033], [1.373, 5.773, 11.586], [9.028, 3.075, 6.775], [9.459, 9.927, 16.338], [9.982, 5.175, 9.829], [8.937, 9.77, 6.287], [9.777, 7.354, 11.547], [9.098, 7.178, 5.661], [3.725, 9.862, 5.682], [1.899, 6.135, 7.181], [9.659, 0.112, 9.593], [8.52, 4.809, 9.143], [7.295, 9.794, 13.794], [2.922, 4.879, 6.942], [5.168, 9.394, 6.306], [10.449, 7.977, 7.652], [9.924, 8.408, 12.79], [0.84, 8.941, 5.419], [6.203, 7.499, 10.128], [0.225, 1.568, 11.377], [10.387, 9.766, 12.118], [1.482, 2.452, 11.71], [6.382, 10.398, 5.872], [2.355, 1.893, 8.134], [2.459, 8.585, 10.45], [4.231, 2.463, 10.025], [7.044, 1.922, 12.181], [8.192, 1.866, 6.078], [4.151, 2.488, 11.651], [2.261, 3.598, 6.15], [1.713, 7.439, 9.559], [8.988, 4.465, 5.923], [10.288, 5.802, 11.284], [7.742, 4.945, 11.951], [3.913, 2.41, 26.156], [7.81, 5.479, 14.792], [2.624, 4.163, 26.526], [6.527, 5.831, 21.95], [1.247, 4.162, 25.056], [0.125, 9.412, 24.76], [7.905, 5.905, 24.566], [7.899, 9.407, 24.565], [6.855, 9.869, 15.343], [3.909, 9.41, 26.157], [8.313, 5.583, 20.952], [5.378, 5.911, 24.758], [5.063, 7.66, 26.577], [6.051, 4.054, 22.937], [2.651, 9.41, 24.574], [5.404, 0.536, 21.237], [0.575, 7.877, 13.81], [8.241, 2.173, 22.453], [3.962, 0.858, 22.678], [7.869, 7.659, 26.518], [9.226, 2.576, 20.463], [8.143, 7.851, 17.467], [1.246, 7.663, 25.058], [0.766, 5.793, 21.443], [2.618, 0.66, 26.528], [2.476, 9.839, 22.43], [1.755, 7.809, 22.844], [3.915, 5.91, 26.154], [9.532, 8.239, 22.035], [6.498, 4.162, 25.051], [6.691, 0.622, 22.99], [10.31, 7.663, 26.581], [5.065, 4.161, 26.579], [2.621, 7.663, 26.53], [1.263, 0.646, 23.048], [0.622, 8.139, 17.292], [9.158, 9.41, 26.149], [2.655, 5.914, 24.573], [0.127, 2.413, 24.76], [5.374, 9.413, 24.761], [4.567, 6.323, 21.735], [9.16, 2.412, 26.15], [8.313, 0.95, 19.705], [8.0, 6.348, 19.004], [5.061, 0.662, 26.581], [4.108, 2.877, 22.892], [7.868, 0.663, 26.514], [10.308, 0.661, 26.578], [4.475, 7.708, 20.098], [4.32, 9.255, 21.237], [7.871, 4.164, 26.527], [6.108, 4.414, 20.134], [6.491, 0.662, 25.049], [7.902, 2.419, 24.566], [0.514, 7.831, 20.83], [0.13, 5.913, 24.765], [10.312, 4.16, 26.58], [6.392, 6.979, 20.037], [1.244, 0.662, 25.056], [9.159, 5.909, 26.152], [5.075, 8.723, 18.285], [4.744, 0.319, 16.68], [6.494, 7.662, 25.048], [6.753, 7.639, 22.858], [2.622, 6.057, 22.244], [2.637, 7.026, 20.297], [4.501, 2.682, 21.0], [2.653, 2.408, 24.574], [9.919, 4.4, 20.994], [5.375, 2.413, 24.76], [7.981, 9.303, 22.395], [9.41, 3.783, 22.736], [3.156, 8.28, 14.598], [6.951, 5.389, 17.468], [9.626, 9.898, 19.044], [7.598, 0.803, 13.245], [6.917, 8.066, 11.572], [0.851, 3.7, 16.745], [2.572, 6.075, 13.83], [7.062, 9.871, 20.623], [9.045, 0.504, 21.802], [1.495, 9.509, 20.749], [5.13, 5.917, 14.238], [9.822, 1.752, 18.056], [8.744, 3.438, 16.364], [5.516, 7.921, 15.973], [4.284, 6.919, 15.271], [9.733, 7.302, 19.349], [5.604, 2.917, 19.327], [9.637, 8.856, 17.618], [0.974, 3.53, 19.431], [3.604, 6.044, 16.525], [7.124, 10.437, 17.93], [10.407, 3.374, 18.081], [3.9, 4.061, 12.178], [2.589, 4.118, 22.693], [2.371, 4.797, 12.641], [7.381, 4.417, 16.031], [5.894, 9.678, 17.003], [6.091, 3.461, 15.532], [5.078, 1.109, 19.311], [4.571, 3.517, 18.155], [6.914, 1.973, 20.932], [7.122, 2.47, 18.506], [9.299, 4.676, 18.67]]}, "structure_after_r2SCAN": {"cell_angstrom": [10.5, 10.5, 32.0], "elements": "O O O O O O O O Si O Si O O O Si O Si O O Si O Si O O Si Si Si O O O Si O O O Si O Si O O O Si O O O O O O O O Si Si Si Si O Si O O O O Si O O Si O Si O Si O O O Si Si Hf O O Hf Hf O O O O Hf O O O O O Hf O Hf O O O O Hf O O Hf O Hf O Hf O O O O O O Hf O O O O Hf Hf Hf O Hf O O Hf O O O Hf O Hf O O O Hf Hf O O Hf O Hf O O O Hf O Hf O O O O O Ge O O O O O O O O O Tc O Tc Tc O O O Tc O O Ge Tc Tc O O O O O O", "tags": "001010101101101100101000000111100101010101101000101000101111001110101011212122221212212111121121211212122211222212112122112122122122112111121211111111111111111111111111111111111", "positions_angstrom": [[5.346, 7.885, 5.738], [6.791, 5.822, 6.138], [7.653, 9.538, 10.687], [0.037, 2.566, 6.954], [7.17, 6.493, 12.324], [3.437, 4.273, 8.373], [9.333, 4.937, 12.246], [1.665, 0.792, 5.985], [2.241, 7.581, 13.465], [7.655, 1.636, 10.62], [1.586, 2.216, 6.748], [7.441, 4.851, 10.316], [1.708, 9.997, 10.195], [2.336, 8.826, 7.484], [8.063, 0.312, 9.736], [1.826, 3.26, 10.346], [7.77, 0.373, 6.586], [4.191, 5.452, 6.114], [7.239, 3.56, 12.533], [1.474, 7.513, 7.96], [5.496, 1.74, 12.201], [8.383, 5.905, 6.408], [7.542, 0.557, 8.182], [5.347, 9.317, 7.934], [9.937, 8.491, 6.198], [5.214, 8.133, 9.049], [2.143, 9.734, 6.123], [1.337, 3.447, 12.977], [6.313, 9.099, 12.99], [3.977, 8.659, 9.931], [0.292, 0.051, 10.755], [5.153, 6.782, 8.133], [8.458, 3.424, 8.273], [2.885, 1.584, 12.058], [2.932, 2.97, 9.188], [2.556, 8.179, 12.004], [5.375, 6.476, 6.536], [8.71, 8.778, 13.492], [8.534, 5.994, 8.033], [1.404, 5.691, 11.556], [9.028, 3.075, 6.775], [10.575, 10.915, 16.193], [9.999, 5.119, 9.803], [8.937, 9.77, 6.287], [9.849, 7.305, 11.49], [9.098, 7.178, 5.661], [3.725, 9.862, 5.682], [1.899, 6.135, 7.181], [9.682, 0.113, 9.592], [8.52, 4.809, 9.143], [7.555, 9.899, 13.738], [2.922, 4.879, 6.942], [5.168, 9.394, 6.306], [10.449, 7.977, 7.652], [10.056, 8.332, 12.736], [0.84, 8.941, 5.419], [6.22, 7.573, 10.16], [0.268, 1.53, 11.41], [10.529, 9.69, 12.069], [1.527, 2.419, 11.734], [6.382, 10.398, 5.872], [2.355, 1.893, 8.134], [2.472, 8.579, 10.437], [4.241, 2.435, 9.992], [7.097, 1.983, 12.114], [8.192, 1.866, 6.078], [4.198, 2.451, 11.618], [2.261, 3.598, 6.15], [1.718, 7.429, 9.555], [8.988, 4.465, 5.923], [10.329, 5.746, 11.253], [7.734, 4.996, 11.926], [5.438, 3.495, 26.26], [8.72, 6.296, 14.81], [4.149, 5.248, 26.63], [8.117, 6.901, 22.059], [2.772, 5.247, 25.16], [1.65, 10.498, 24.863], [9.43, 6.99, 24.669], [9.425, 10.492, 24.669], [7.541, 10.114, 15.364], [5.435, 10.495, 26.26], [9.885, 6.601, 21.032], [6.903, 6.996, 24.862], [6.589, 8.745, 26.681], [7.669, 5.109, 23.031], [4.176, 10.496, 24.677], [6.921, 1.616, 21.352], [0.665, 7.771, 13.774], [9.733, 3.296, 22.577], [5.477, 1.929, 22.802], [9.394, 8.744, 26.621], [10.763, 3.686, 20.591], [9.518, 8.814, 17.513], [2.772, 8.748, 25.162], [2.313, 6.892, 21.541], [4.144, 1.746, 26.632], [3.976, 10.916, 22.526], [3.28, 8.896, 22.945], [5.44, 6.995, 26.258], [11.046, 9.332, 22.089], [8.024, 5.247, 25.155], [8.211, 1.709, 23.089], [11.835, 8.748, 26.685], [6.591, 5.246, 26.682], [4.146, 8.748, 26.633], [2.786, 1.732, 23.147], [1.91, 9.243, 17.128], [10.683, 10.495, 26.253], [4.18, 6.999, 24.676], [1.653, 3.498, 24.864], [6.899, 10.498, 24.865], [6.123, 7.379, 21.911], [10.685, 3.496, 26.253], [9.872, 2.074, 19.853], [9.574, 7.374, 19.102], [6.586, 1.747, 26.684], [5.623, 3.931, 23.001], [9.393, 1.748, 26.618], [11.833, 1.746, 26.682], [6.033, 8.735, 20.301], [5.847, 10.337, 21.343], [9.396, 5.249, 26.63], [7.628, 5.456, 20.249], [8.016, 1.747, 25.152], [9.427, 3.504, 24.67], [2.032, 8.901, 20.895], [1.656, 6.998, 24.869], [11.838, 5.245, 26.684], [7.962, 8.018, 20.148], [2.77, 1.747, 25.16], [10.685, 6.994, 26.256], [6.44, 9.638, 18.377], [5.751, 1.312, 16.78], [8.019, 8.747, 25.152], [8.297, 8.721, 22.94], [4.154, 7.138, 22.376], [4.197, 8.089, 20.42], [6.046, 3.713, 21.113], [4.178, 3.493, 24.678], [11.516, 5.448, 21.171], [6.9, 3.498, 24.864], [9.512, 10.393, 22.492], [10.958, 4.874, 22.891], [3.13, 8.382, 14.591], [8.571, 6.29, 17.61], [10.925, 11.006, 18.903], [7.753, 0.895, 13.142], [6.932, 8.14, 11.62], [2.578, 4.618, 16.922], [2.748, 6.051, 13.747], [8.597, 10.975, 20.7], [10.554, 1.621, 21.915], [2.988, 10.586, 20.831], [5.338, 6.488, 15.072], [11.34, 2.88, 18.174], [10.51, 4.738, 16.233], [5.401, 9.002, 16.132], [4.395, 7.687, 15.754], [11.247, 8.432, 19.375], [7.164, 3.958, 19.431], [10.918, 9.928, 17.506], [2.595, 4.524, 19.64], [3.741, 7.084, 17.17], [8.266, 11.468, 17.636], [12.079, 4.436, 18.245], [3.951, 4.009, 12.145], [4.124, 5.19, 22.771], [2.438, 4.767, 12.632], [8.894, 5.305, 16.157], [6.925, 10.665, 17.035], [7.823, 4.021, 15.988], [6.613, 2.16, 19.41], [6.128, 4.542, 18.258], [8.433, 3.055, 21.033], [8.705, 3.478, 18.626], [11.0, 5.784, 18.712]]}, "run_times": ["melt and quench of 2 cells with the learned potential PET-MAD, 64 runs (177 atoms): 2,318 to 9,558 s each on 4 vCPUs (AMD EPYC, Intel Xeon).", "r²SCAN relaxation, 124 runs (177 atoms): 171 to 2,116 s each on 16 vCPUs (AMD EPYC, Intel Xeon).", "HSE06 single point, 3 runs (177 atoms): 938 to 993 s each on 16 vCPUs (AMD EPYC)."]}